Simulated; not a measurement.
{"formula": "NbRuSb", "space_group": "F-43m", "property": "point defect", "of": {"defect": "Se on Sb's site"}, "method": {"name": "DD-RSH-CAM supercell at one k-point, with the atoms held where r²SCAN left them after a search in PBEsol, and corrected for its size", "program": "VASP 6.6.1, with our DFT code for the band gap and the permittivities, and pydefect 0.10.1 for the correction", "known_error": "Seventeen donors' levels were 0.19 eV from measured ones on average, but the six deeper than 0.1 eV were 0.4 off and the worst 1.7."}, "notes": ["Charges from +1 to −1 were calculated, in a supercell of 48 atoms whose images lie 10.7 Å apart. There, at one mean-value k-point, away from Γ, VASP relaxed eight defect structures with PBEsol, and then, with r²SCAN, the best at each charge that the defect held. A relaxation stops, often at its first step in the second functional, once it is predicted to gain under 4 meV more in the first or 8 meV in the second, and that gain is counted. One that runs out of steps may have up to 50 meV left. The size correction (after Kumagai and Oba) uses a static permittivity of 35.", "Only the nearest neighbours are listed, so longer bonds may be left out.", "A shallow level's depth isn't the hybrid's own, since the model takes its mass and permittivity from the study in r²SCAN."], "caution": "Some of these results are doubtful; see the notes after them.", "values": {"host_band_gap_eV": 0.82, "stable_charges": [1, 0], "further_charges_may_be_stable": true, "transition_levels": [{"charges": "+1/0", "above_valence_band_eV": 0.82, "below_conduction_band_eV": 0.0, "kind": "shallow donor"}]}, "structure": {"cell": {"a": 6.162}, "sites": [["Nb", "4a", 0, 0, 0], ["Ru", "4c", 0.25, 0.25, 0.25], ["Sb", "4b", 0.5, 0.5, 0.5]], "relaxed_in": "r²SCAN", "starting_structure": "a calculated one from the Materials Project"}, "ground_state": {"method": "r²SCAN", "program": "our DFT code", "energy_above_hull_meV_per_atom": 0, "magnetic_order": "none"}, "notes_on_the_results": {"notes": ["VASP then ran DD-RSH-CAM on two of the defect's structures and on the perfect cell, with the atoms held. Those are the states that were stable in r²SCAN or might become so, and the hybrid hasn't tested any other charge. The valence-band top is the perfect cell's highest level, moved by r²SCAN's step from its k-point to the true top, and the gap of 0.8 eV is DD-RSH-CAM's by our DFT code. These values leave out spin–orbit coupling, which narrows the ground state's gap by 0.02 eV. DD-RSH-CAM's share of exact exchange falls from 100% at short range to 5% at long range, which is the inverse of the crystal's electronic permittivity, and is half way between at 0.3 Å. Where a band edge is made of d levels whose shell isn't full, DD-RSH-CAM's gap can be far too wide: by 1 to 3 eV in the monoxides from MnO to NiO (Liu et al., 2020, J. Phys.: Condens. Matter 32, 015502). In our tests it is 0.7 eV too wide in TiO₂, whose shell is empty, and in LiCoO₂, whose cobalt has no moment, it is 6.5 eV where HSE06 gives 4.2.", "As the Fermi level rises through the gap, the defect's charge goes from +1 to 0. (+1/0) is shallow: no deeper state of its electron was found, and a hydrogen-like model with a calculated band mass of 0.31 free-electron masses binds it by under 0.01 eV. No negative state was found to be stable in the gap.", "Counting from the valence-band top, the study from r²SCAN's energies, in HSE06's gap of 1.0 eV, has (+1/0) shallow, under 0.01 eV from the conduction-band bottom by a hydrogen-like model.", "At a charge of +1, it has 4 Ru at 2.59 Å and 6 Nb at 3.07 Å, where Sb had 4 Ru at 2.67 Å and 6 Nb at 3.08 Å.", "In DD-RSH-CAM some of the charge is in a band at a charge of 0, so that state is left out.", "This method can miss carriers that trap themselves on low-spin Co in its oxides, so it may miss one on Ru here, and a shallow level may in truth be deep. At a charge of −1 the extra electrons spread widely from each of the search's usual starting structures that settled in PBEsol, whose conduction band lies too low. So four distorted starting structures were relaxed again at a k-point where that band lies 0.77 eV higher. None gave a settled structure with those electrons localised in the gap. A DX centre isn't ruled out.", "These further numbers aren't settled. A state at a charge of 0 isn't counted, since some of the charge is in a band. If it is counted, then by DD-RSH-CAM's own states, at +1 and 0, (+1/0) lies 0.26 eV inside the conduction band. The energy of so spread an electron depends on the cell. At its one k-point, the perfect crystal's lowest empty level lies 0.43 eV above the conduction-band bottom, and the electron gains up to 0.10 eV by exchange with itself.", "The remaining notes are on the crystal's structure and ground state.", "Without spin–orbit coupling, a narrow gap in r²SCAN of a compound of Sb, Te, Hg or Tl can be too wide as well as too narrow."]}, "run_times": {"this_property": ["Our DFT code, r²SCAN DFPT permittivity and Born charges with their ground state (3 atoms, 6×6×6 k-mesh, further k-points of its own for the field's response): 10 s on 4 vCPUs (AMD EPYC).", "Our DFT code, RPA@r²SCAN dielectric matrix at one q-point with its ground state (3 atoms, 2×2×2 k-mesh, 525 empty bands, 150 eV screening cutoff): 4 s on 4 vCPUs (AMD EPYC).", "Our DFT code, DD-RSH-CAM single point (3 atoms, 6×6×6 k-mesh): 10 s on 16 vCPUs (AMD EPYC).", "Our DFT code, DD-RSH-CAM's screened stand-in single point with band energies (3 atoms, 6×6×6 k-mesh, bands at 3 k-points): 25 s on 16 vCPUs (AMD EPYC).", "Our DFT code, r²SCAN single point (3 atoms, 6×6×6 k-mesh): 6 s on 4 vCPUs (AMD EPYC).", "Our DFT code, HSE06 single point with band energies (3 atoms, 6×6×6 k-mesh, bands at 3 k-points): 20 s on 16 vCPUs (AMD EPYC).", "Our DFT code, r²SCAN single point with band energies (3 atoms, 7×7×7 k-mesh, bands at 4 k-points): 5 s on 4 vCPUs (AMD EPYC).", "Our DFT code, r²SCAN DFPT Γ-point phonons, permittivity and Born charges with their ground state (3 atoms, 6×6×6 k-mesh, further k-points of its own for the field's response): 14 s on 4 vCPUs (AMD EPYC).", "pydefect, finite-size charge corrections, 8 runs: 2 s each on 4 vCPUs (Intel Xeon), summing to 16 s.", "Its runs, timed or not, include those on the perfect crystal, and the semilocal search for the defect's structures."]}}